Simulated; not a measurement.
{"formula": "Cs3Tb2TmS6", "space_group": "C2/m", "property": "refractive index and optical absorption", "method": {"name": "r²SCAN+rVV10 by independent particles, moved to HSE06's gap, without excitons, local fields, phonons or spin–orbit coupling", "program": "our DFT code", "known_error": "We have no test with 4f electrons held in the core, and in our tests on 54 other crystals with direct gaps over 1.2 eV, it missed the refractive index measured below the gap by 3% on average."}, "notes": ["The 4f electrons of Tb and Tm are held in the core, so every transition from or to them is missing, and the real crystal can absorb light below these onsets.", "The onsets share the error of HSE06's gap. In our tests on six semiconductors with 4f electrons in the core, HSE06's gap was narrower than the measured one, mostly an edge of absorption, by 0.35 eV on average and by up to 0.6.", "Coordinates of k are in the reciprocal axes of the conventional cell.", "The remaining notes are on the crystal's structure and ground state.", "Tb and Tm are calculated as trivalent, with their 4f electrons held in the core, so those moments and levels are left out. Their PAW files are pslibrary's, regenerated with an added f projector that was set by agreement with VASP.", "Tm's empty 4f level may really lie below the conduction band, and narrow the gap.", "The gap in r²SCAN+rVV10 is usually too narrow, unless a real 4f level lies inside it."], "structure": {"cell": {"a": 7.011, "b": 12.141, "c": 8.351, "beta": 106.26}, "sites": [["Cs", "2a", 0, 0, 0], ["Cs", "4g", 0, 0.3324, 0], ["Tb", "4h", 0, 0.1666, 0.5], ["Tm", "2d", 0, 0.5, 0.5], ["S", "4i", 0.2324, 0, 0.6829], ["S", "8j", 0.2252, 0.3357, 0.6825]], "relaxed_in": "r²SCAN+rVV10", "starting_structure": "a calculated one from the Alexandria database"}, "values": {"refractive_index_at_long_wavelengths": 2.18, "electronic_permittivity": 4.75, "refractive_index_at_589_nm": 2.28, "refractive_index_at_589_nm_by_polarisation": {"perpendicular to the ab plane": 2.23, "along b": 2.3, "along a": 2.3}, "birefringence_at_long_wavelengths": 0.055, "birefringence_at_589_nm": 0.07, "abbe_number": 15, "onset_of_direct_absorption_at_1_per_μm_eV": 3.59, "onset_above_band_gap_eV": 0.6, "onset_of_direct_absorption_at_10_per_μm_eV": 3.74, "direct_absorption_at_589_nm_per_μm": 0, "efficiency_of_an_ideal_solar_cell_0.5_μm_thick_by_direct_absorption_percent": 0.8}, "ground_state": {"method": "r²SCAN+rVV10", "program": "our DFT code", "energy_above_hull_meV_per_atom": 4, "magnetic_order_without_4f_moments": "none"}, "notes_on_the_results": {"notes": ["Every transition is moved up by 0.62 eV, which makes the least direct gap 3.34 eV, as in HSE06. The band gap in HSE06 is 2.99 eV, and without phonons nothing is absorbed between the two.", "The transition across r²SCAN+rVV10's least direct gap, at a point near k = (0.5, 0.39, −0.5), is forbidden or nearly so: its Kane energy 2|p|²/m is under 0.01 eV. The first transition at that point whose mean Kane energy is 1 eV or more lies 0.28 eV higher.", "The polarisations' onsets lie close together: their spread, from where one reaches 1 per μm to where all do, is 0.04 eV.", "Up to 10 eV, the mean ε₂, smoothed by 0.1 eV, has peaks of 5.0 at 4.6 eV and 8.3 at 7.8 eV.", "Sunlight (AM1.5G) offers 1.9 mA/cm² above the band gap of 2.99 eV, of which a film 500 nm thick on a mirror, with no reflection at its front, absorbs 0.3 by direct transitions. With only the radiative loss of a perfect absorber with that gap, a film's efficiency would be 0.8%. With so indirect a gap a real film also absorbs with a phonon's help, as silicon does, and could be far more efficient."]}, "run_times": {"this_property": ["Our DFT code, HSE06 single point with band energies (12 atoms, 30 k-points, bands at 5 k-points): 8.0 min on 16 vCPUs (Intel Xeon).", "Our DFT code, r²SCAN+rVV10 single point with independent-particle optics (12 atoms, 48 k-points, 124 bands, k·p interpolation between the k-points): 2.3 min on 4 vCPUs (Intel Xeon).", "Our DFT code, r²SCAN+rVV10 single point with independent-particle optics (12 atoms, 48 k-points, 1 k-point for the optics, 41 empty bands): 50 s on 4 vCPUs (Intel Xeon).", "Together these used 2.4 vCPU-hours."]}}